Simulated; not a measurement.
{"formula": "NaMnF3", "space_group": "Pnma", "property": "the elastic constants, and the bulk, shear and Young's moduli, in a hybrid", "method": {"name": "small strains in a hybrid, starting from the crystal as relaxed in B3LYP", "program": "dft", "run_in": "B3LYP", "as_run": ["The DFT code strained the relaxed crystal in B3LYP. Its stresses aren't corrected for its coarse k-mesh, since r²SCAN may not hold this insulator's state."], "in_general": "The crystal is strained slightly along each independent direction, in the hybrid that relaxed it and its own magnetic order. Each cell's atoms are relaxed on a coarse k-mesh, and r²SCAN's change of stress on a fine one corrects for that, except in a magnetic or correlated insulator, or where a strain nearly closes r²SCAN's gap. The moduli are Hill's means at 0 K. The DFT code relaxes the crystal and each strained cell's atoms, and gives the stresses. Our own scripts combine them and fit the constants."}, "caution": "Some of these results are doubtful; see the notes after them.", "values": {"bulk_modulus_in_GPa": 63, "shear_modulus_in_GPa": 28, "Young's_modulus_in_GPa": 73}, "structure": {"cell": {"a": 5.778, "b": 8.07, "c": 5.576}, "sites": [["Na", "4c", 0.0542, 0.25, 0.5147], ["Mn", "4a", 0, 0, 0], ["F", "4c", 0.4456, 0.25, 0.3818], ["F", "8d", 0.1963, 0.563, 0.3075]], "relaxed_in": "B3LYP", "starting_structure": "a measured one from the Crystallography Open Database"}, "notes_on_the_results": {"notes": ["The DFT code strained the relaxed crystal in B3LYP. Its stresses aren't corrected for its coarse k-mesh, since r²SCAN may not hold this insulator's state.", "Elastic constants in GPa (atoms relaxed under strains of about 1%, x along a and y in the plane of a and b): C₁₁ = 116, C₁₂ = 41.3, C₁₃ = 49.8, C₂₂ = 102, C₂₃ = 38.1, C₃₃ = 95.6, C₄₄ = 22.9, C₅₅ = 30.4, C₆₆ = 26.3.", "A polycrystal, by Hill's mean: bulk modulus 63.2 GPa, shear modulus 27.9 GPa, Young's modulus 73.0 GPa, Poisson's ratio 0.31."]}, "run_times": {"this_calculation": ["B3LYP relaxation in a fixed cell for the elastic constants, 7 runs (20 atoms, 18 k-points, spin-polarised): from 31 s (3 steps) to 52 s (4 steps) on 16 vCPUs, summing to 4.8 min."]}}